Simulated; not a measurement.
{"formula": "Fe2Mo3O8", "space_group": "Cmc2_1", "property": "the band gap in LAK, TASK, mTASK or HLE17, semilocal stand-ins for a hybrid", "method": {"name": "a meta-GGA made for gaps, starting from the crystal as relaxed in r²SCAN+U (U = 2.5 eV on Fe and 2.7 eV on Mo)", "program": "VASP 6.6.1", "settings": {"functional": "mTASK"}, "run_in": "mTASK", "in_general": "Each meta-GGA is self-consistent on the ground state's structure and magnetic order, without spin–orbit coupling. Against measured gaps, our mean signed errors for s–p semiconductors and for insulators over 4.5 eV were: TASK +0.1 and −0.5 eV, mTASK +0.4 and +0.5, LAK −0.2 and −2.4, HLE17 −0.3 and −1.7, and r²SCAN −0.6 and −2.5. All were low for oxides with empty d shells, and TASK averaged −0.7 in oxides and fluorides. VASP gives the levels, and our own scripts find the band edges. Any check in GPAW calls Libxc through a wrapper of our own for LAK and HLE17, and makes some of its PAW files afresh."}, "caution": "Some of these results are doubtful; see the notes after them.", "structure": {"cell": {"a": 5.778, "b": 10.014, "c": 10.13}, "sites": [["Fe", "4a", 0, 0.1684, 0], ["Fe", "4a", 0, 0.1685, 0.4403], ["Mo", "4a", 0, 0.3548, 0.7371], ["Mo", "8b", 0.2182, 0.4275, 0.2373], ["O", "4a", 0, 0.0152, 0.8528], ["O", "4a", 0, 0.1654, 0.6345], ["O", "4a", 0, 0.3333, 0.1218], ["O", "4a", 0, 0.4996, 0.3775], ["O", "8b", 0.2342, 0.2449, 0.8471], ["O", "8b", 0.2496, 0.0826, 0.1229]], "relaxed_in": "r²SCAN+U (U = 2.5 eV on Fe and 2.7 eV on Mo)", "starting_structure": "a measured one from the Crystallography Open Database"}, "values": {"band_gap_in_mTASK_in_eV": 0.46, "excess_of_the_least_direct_gap_over_the_band_gap_in_mTASK_in_eV": 0.04}, "notes_on_the_results": {"notes": ["Band gap in mTASK, by VASP, on the structure and in the magnetic order that r²SCAN+U gave: 0.46 eV, indirect, from the zone-boundary point k = (0, 1, 0.5) to the zone-boundary point k = (0.5, 0.5, 0.5). The least direct gap is 0.49 eV, at the zone-boundary point k = (0.5, 0.5, 0.5). It has no U, but was started by a run in r²SCAN with one, in the ground state's filling of the d orbitals, and ended with markedly different occupations. Here k is in the reciprocal axes of the conventional cell.", "Band gap in r²SCAN+U itself, by our DFT code in the ground state: 1.56 eV, indirect, from a point near k = (0.27, 0, 0) to Γ.", "Moments within atomic spheres in mTASK: Fe 3.43 to 3.60 μB (r²SCAN+U has 3.31 to 3.45)."], "on_the_method": {"caveats": ["The run that gave this gap has no U, but was started by a run in r²SCAN with one, in the ground state's filling of the d orbitals, and ended with markedly different occupations."]}}, "run_times": {"this_calculation": ["VASP, mTASK ground state and band-edge search, including its r²SCAN+U start (26 atoms, 32 k-points, spin-polarised): 2.3 h on 16 vCPUs (Intel Xeon)."]}}